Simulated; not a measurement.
{"formula": "FeRuIr", "space_group": "Imm2", "property": "relaxed structure and formation energy", "method": {"name": "r²SCAN", "program": "dft", "known_error": "On magnetic metals in our tests, it missed measured formation enthalpies by 0.08 eV per atom and volumes by 2% on average. Its competing phases and elements may have used any of our builds. Put on one zero, their energies agreed within 0.13 meV per atom in nine of ten, but about one magnetic run in fifty ended in another state."}, "notes": ["A learned potential took the relaxation's first steps, and DFT finished it. No distortion of lower symmetry was looked for, except any that an order of spins or orbitals brings, so the crystal may be unstable against one.", "The values with spin–orbit coupling rest on a further run, with no atom moved and the spins started along c. All the others leave it out.", "The hull is built from a list of measured and predicted phases of these elements, in the same method. Most of those were relaxed by a learned potential and then loosely by DFT, which in a few left the potential's cell as it was.", "In our tests the cohesive energies of 22 transition metals missed by 0.4 eV per atom on average, and a compound carries its elements' errors in proportion.", "The states at the Fermi level are averaged over about 0.1 eV.", "The formation energy is relative to ferromagnetic bcc Fe, hcp Ru and fcc Ir.", "Our list of phases has no other structure of this formula, so none was compared.", "r²SCAN puts the magnetic metals Cr, Fe and Co too low in energy beside many of their compounds, so one that has been made can seem unstable, most of all where that element is among its competing phases. In our tests, the formation energies of CoSb, Co₂P, Zr₂Co, HfCo₂, FeGe, FeSi and Cr₃Si lay about 0.1 to 0.2 eV per atom above measured ones, but those of Pt's alloys with Cr or Fe (CrPt₃, FePt, FePt₃ and Fe₃Pt) lay about as far below.", "r²SCAN can give a metal moments that are too large, or that the real one lacks, and can choose the wrong order."], "caution": "Some of these results are doubtful; see the notes after them.", "structure": {"cell": {"a": 2.706, "b": 3.684, "c": 7.999}, "sites": [["Fe", "2a", 0, 0, 0], ["Ru", "2a", 0, 0, 0.3371], ["Ir", "2a", 0, 0, 0.6652]], "relaxed_in": "r²SCAN", "before_relaxation": {"source": "a calculated one from the Alexandria database", "space_group": "Imm2", "cell": {"a": 2.699, "b": 3.722, "c": 7.998}, "sites": [["Fe", "2a", 0, 0, 0], ["Ru", "2a", 0, 0, 0.3358], ["Ir", "2a", 0, 0, 0.6658]]}}, "values": {"formation_energy_eV_per_atom": 0.008, "energy_above_hull_meV_per_atom": 142, "cohesive_energy_eV_per_atom": 6.02, "band_gap_eV": 0.0, "states_at_fermi_level_per_eV_per_atom": 0.97, "unenhanced_sommerfeld_coefficient_mJ_per_K2_per_mol_of_atoms": 2.29, "density_g_per_cm3": 14.54, "volume_Å3_per_atom": 13.29, "magnetic_order": "antiferromagnetic", "kind_of_order_is_decided_in_this_method": true, "net_moment_μB_per_formula_unit": 0.0, "formation_energy_with_spin_orbit_eV_per_atom": 0.002, "band_gap_with_spin_orbit_eV": 0.0, "states_at_fermi_level_with_spin_orbit_per_eV_per_atom": 0.97, "dimensions_of_bonding": 3, "is_polar": true, "nearest_neighbours_Å": {"Fe–Ru": 2.63, "Ru–Ir": 2.63}, "neighbours": {"Fe": "5 Ru (4 at 2.63 and 1 at 2.70 Å), 5 Ir (4 at 2.64 and 1 at 2.68 Å) and 2 Fe at 2.71 Å [cuboctahedron]", "Ru": "5 Ir (1 at 2.63 and 4 at 2.67 Å), 5 Fe (4 at 2.63 and 1 at 2.70 Å) and 2 Ru at 2.71 Å [cuboctahedron]", "Ir": "5 Ru (1 at 2.63 and 4 at 2.67 Å), 5 Fe (4 at 2.64 and 1 at 2.68 Å) and 2 Ir at 2.71 Å [cuboctahedron]"}, "lowest_mixture_of_other_formulas": [{"formula": "FeIr", "space_group": "Pm-3m", "share_of_atoms": 0.667, "formation_energy_eV_per_atom": -0.2, "structure_is_by_analogy": true}, {"formula": "Ru", "share_of_atoms": 0.333}], "energy_above_that_mixture_meV_per_atom": 142}, "notes_on_the_results": {"notes": ["A non-collinear magnetic order, of which none was calculated, is likely to be lower.", "In its magnetic order, a distortion shifts atoms by up to 0.02 Å, which is averaged out in the structure that is given."]}, "run_times": {"relaxation_and_ground_state": ["The learned potential PET-OMat, first guess at the structure, which DFT may not use (3 atoms): 7 s on 4 vCPUs (Intel Xeon).", "r²SCAN single point, 2 runs (3 atoms, spin-polarised): 12 s (240 k-points) and 30 s (1,125 k-points, light settings) on 4 vCPUs (AMD EPYC).", "r²SCAN relaxation (3 atoms, 960 k-points, spin-polarised, 5 steps): 48 s on 4 vCPUs (Intel Xeon).", "r²SCAN relaxation, 3 runs (spin-polarised): from 11 s (6 atoms, 480 k-points, 6 steps) to 21 s (3 atoms, 5,184 k-points, 5 steps) on 16 vCPUs (AMD EPYC), summing to 51 s.", "r²SCAN single point, 7 runs (light settings): from 7 s (3 atoms, 1,125 k-points) to 33 s (6 atoms, 576 k-points, spin-polarised) on 4 vCPUs, summing to 2.7 min.", "r²SCAN single point, 6 runs (spin-polarised): from 12 s (12 atoms, 288 k-points, light settings) to 63 s (12 atoms, 1,600 k-points) on 16 vCPUs (AMD EPYC), summing to 2.7 min.", "r²SCAN single point with band energies (12 atoms, 1,600 k-points, bands at 420 k-points, spin-polarised): 3.3 min on 16 vCPUs (Intel Xeon).", "r²SCAN single point with density of states (12 atoms, 135 k-points, 1,080-point k-mesh for the density of states, spin-polarised): 61 s on 16 vCPUs (Intel Xeon).", "r²SCAN+SOC single point with density of states (12 atoms, 135 k-points, 1,080-point k-mesh for the density of states): 67 s on 16 vCPUs (AMD EPYC).", "Together these used 2.7 vCPU-hours."]}}